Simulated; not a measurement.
{"material": "amorphous Ge₂₉Ga₁₄Se₄₀Te₁₇", "nominal_atomic_percent": {"Ga": 14.0, "Ge": 29.0, "Se": 40.0, "Te": 17.0}, "how_its_cells_were_made": "A learned potential (a NEP) cooled 6 melts of about 100 atoms (starting temperature 1200 K) at 0.7 K/ps, under 0.3 GPa, and another, PET-MAD, annealed them. VASP, in r²SCAN+rVV10 without spin, then relaxed each glass's atoms and volume at 0 K. The melts were cooled under a load, which was chosen to bring six trial glasses near their measured densities. So fast a quench leaves more disorder than a real glass has, and the composition may really crystallise or unmix.", "cells": 6, "density": {"method": "The volume that VASP's r²SCAN+rVV10 gave after the learned potential's quench.", "known_error": "It was about 4% under the measured density in 32 chalcogenide glasses and films.", "g_per_cm3": 4.89}, "thermal_conductivity": {"method": "Calculated by the harmonic theory of Allen and Feldman, in r²SCAN+rVV10 without spin, by our plane-wave PAW DFT code. That relaxed each cell's atoms again at its volume, to 0.003 eV/Å, and found its force constants by perturbation theory, at 420 eV and Γ. They were interpolated to 4×4×4 wavevectors, with the long-ranged forces of the Born charges. A mode's diffusivity sums its couplings to the others by the heat flux, and we gave that sum's delta function a Gaussian's standard deviation of 0.39 to 0.42 meV, which is four spacings of the lower half of the modes. The modes have Bose–Einstein statistics, and the structure is frozen at every temperature. Anharmonicity, the long free paths of sound waves, any electrons' heat and a film's interfaces are left out.", "known_error": "It usually reads low, and it failed its check on changes. For about 35 chalcogenide glasses and films at room temperature, it gave a median of about 0.75 of the measured value, and 0.6 to 1.15 for eight in ten. Most bulk selenides read about 0.7, as did Ge₂Sb₂Te₅, the best-measured film, while one laboratory's films and two Te-rich glasses mostly read high. It followed the changes among bulk Ge–Ga–Se glasses, but among like tellurides it did worse than assuming none. Other temperatures are unchecked, and many such glasses soften or crystallise below 600 K.", "numerical_tests": "In tests on about ten chalcogenide cells, another k-point moved the value at 300 K by up to 4%, and the recommended 500 eV by about 1% at most. Leaving out the Born charges' forces lowered it by 2 to 6%. VASP's force constants, with our own sum, gave 7% more in one cell. Twice the atoms moved GeSe₂'s by −1 ± 3%.", "at_300_k_w_per_m_k": 0.182, "its_standard_error_over_the_cells": 0.005, "by_cell_at_300_k_w_per_m_k": {"1": 0.189, "2": 0.176, "3": 0.189, "4": 0.161, "5": 0.19, "6": 0.188}, "thermal_diffusivity_at_300_k_mm2_per_s": 0.131, "by_temperature_w_per_m_k": {"100 K": 0.162, "150 K": 0.174, "200 K": 0.178, "250 K": 0.181, "300 K": 0.182, "400 K": 0.183, "500 K": 0.184, "600 K": 0.184}}, "minimum_thermal_conductivity": {"method": "Cahill and Pohl's formula, for comparison, with the speeds of sound from Voigt's averages of VASP's r²SCAN+rVV10 elastic constants. For those a learned potential proposed how the ions follow a strain.", "known_error": "It reads high. For about 35 chalcogenides, the value at 300 K was a median 1.3 times the measured one, and 1.1 to 2.1 for eight in ten. Such cells' Young's moduli average about 14% under the measured ones, so the speeds are probably a little low.", "longitudinal_and_transverse_speeds_km_per_s": [2.65, 1.48], "at_300_k_w_per_m_k": 0.33, "at_high_temperature_w_per_m_k": 0.33}, "thermodynamics": {"method": "Our harmonic sums over the same r²SCAN+rVV10 modes of our DFT code, at constant volume.", "known_error": "They weren't checked against measurements. They leave out anharmonicity, expansion, the glass transition and the configurational entropy.", "heat_capacity_j_per_g_k": {"100 K": 0.212, "150 K": 0.251, "200 K": 0.268, "250 K": 0.278, "300 K": 0.283, "400 K": 0.289, "500 K": 0.292, "600 K": 0.293}, "vibrational_entropy_at_300_k_j_per_k_and_mole_of_atoms": 41.0, "zero_point_energy_mev_per_atom": 25.4}, "vibrations": {"method": "Our sums over the same harmonic r²SCAN+rVV10 modes and Allen–Feldman diffusivities of our DFT code, with the cells pooled. A participation ratio is 1 where all atoms share a mode's energy equally.", "known_error": "They weren't checked against measurements. In four cells of various glasses, VASP's wavenumbers agreed within about 5 cm⁻¹ (root mean square). So small a cell describes the lowest band poorly, and overstates a localised mode's participation ratio.", "columns": ["per cent of the modes", "their mean diffusivity in mm²/s", "per cent of the conductivity at 300 K", "their mean participation ratio at Γ", "per cent of the infrared intensity at Γ, by the Born charges of every cell"], "by_wavenumber_per_cm": {"0 to 20": [1.2, 0.73, 7.2, 0.27, 0.1], "20 to 40": [6.9, 0.349, 19.1, 0.44, 1.4], "40 to 60": [10.7, 0.25, 21.2, 0.47, 2.9], "60 to 80": [12.6, 0.191, 19.1, 0.48, 4.0], "80 to 100": [11.0, 0.145, 12.5, 0.47, 5.6], "100 to 120": [7.4, 0.107, 6.2, 0.38, 5.9], "120 to 140": [5.1, 0.058, 2.3, 0.23, 6.8], "140 to 160": [5.8, 0.052, 2.3, 0.22, 9.4], "160 to 180": [7.1, 0.045, 2.4, 0.22, 8.2], "180 to 200": [6.8, 0.039, 2.0, 0.18, 11.5], "200 to 220": [6.2, 0.044, 2.0, 0.2, 12.2], "220 to 240": [5.8, 0.04, 1.7, 0.16, 10.5], "240 to 260": [5.8, 0.031, 1.3, 0.14, 10.1], "260 to 280": [4.1, 0.024, 0.7, 0.1, 6.5], "280 to 300": [2.5, 0.01, 0.2, 0.06, 3.4], "300 to 320": [0.8, 0.004, 0.0, 0.04, 1.3], "320 to 340": [0.1, 0.002, 0.0, 0.02, 0.2]}}, "dielectric_response": {"method": "Perturbation theory in r²SCAN+rVV10 by our DFT code, on one shifted k-point, with the ions' part from the harmonic modes at Γ. One soft mode can dominate that part in a cell, so these are medians over every cell.", "known_error": "These weren't checked against measurements, and defect levels in a quenched cell's gap can inflate them. In 99 chalcogenide cells the electronic constant was a median 6% above that of a method in VASP, and the static one 9%. In cells 1, 3, 4 and 5, the program warned that the k-points may be too few for this response.", "electronic_dielectric_constant": 10.0, "static_dielectric_constant": 18.7, "mean_born_charges_e": {"Ga": 2.49, "Ge": 2.23, "Se": -1.92, "Te": -1.35}}, "run_times": ["r²SCAN+rVV10 relaxation, perturbation theory with a field and Allen–Feldman sums in our DFT code, 6 runs (100 atoms): 3,363 to 3,687 s each on 16 vCPUs (AMD EPYC)."]}